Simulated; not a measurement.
{"material": "amorphous SiO₂/largely crystalline HfO₂ with an oxide layer of 75% Lu and 25% La", "family": "dipole layers between amorphous silica and largely crystalline hafnia", "design": {"dopant": "La", "codopant": "Lu", "share": 75}, "added_cations_1e14_per_cm2": {"La": 1.81, "Lu": 5.44}, "method": "Learned potentials made this structure. NEP89 quenched the two films, and PET-MAD relaxed them, and then, with every mass set to 25 u, melted the middle of the stack at 5000 K, held it at 3200 K for 4.5 ps, cooled it to 1400 K in 9 ps and then to 100 K, and relaxed it. r²SCAN at 500 eV (PAW, Γ point, dipole correction) then relaxed it for up to 12 steps, towards 0.12 eV/Å. Atoms tagged 0 stayed where the potentials put them, and those tagged 2 moved as one body. The undoped stacks' and crystalline oxides' values were calculated beforehand in the DFT code, with the same PAW files. A threshold shift is the vacuum step of a blank, which is the same stack with a layer of HfO₂, less this stack's.", "check_against_measurements": "This method missed its check: for six elements, differences between mean shifts were 0.32 V off, where 0.25 was allowed and predicting no change gives 0.44. That supports a large change's direction, and not its size. The other quantities are unchecked. No measured shift was compared for Lu.", "limits": "There is no silicon channel, gate metal or fixed charge, and the layer was put at the interface by hand. The potentials have no explicit long-range electrostatics. PET-MAD's energies favour large dipoles more than r²SCAN's do, so it probably exaggerates differences between layers. The slab's free faces can set its gap. The melt's height is fixed by an assumed volume for each oxide, which the added thickness mostly repeats.", "note": "This is one small glass. Its step scatters from glass to glass by 0.6 to 1.2 V, depending on the layer, so only the mean of many is a prediction. A state's shares are as the DFT code divides it among the atoms, and another division would give other shares.", "zero_of_the_shifts": "The blank only adds HfO₂ to HfO₂, which should shift nothing, yet its vacuum step lies 0.26 ± 0.05 V from that of the stack with no layer, for an unknown cause. So the zero of these shifts is unsure by about that much, and those from the blank were mostly more negative than the measured ones.", "threshold_shift_of_all_cells_V": {"mean": -0.294, "standard_error": 0.073, "cells": 128, "mean_from_the_stack_with_no_layer": -0.029}, "r2SCAN": {"vacuum_step_hafnia_less_silica_eV": -0.943, "slab_gap_eV": 4.192, "highest_filled_state_shares": {"Si": 0.02, "O": 0.94, "Hf": 0.01, "Lu": 0.02, "La": 0.0}, "lowest_empty_state_shares": {"Si": 0.0, "O": 0.39, "Hf": 0.61, "Lu": 0.0, "La": 0.0}, "threshold_shift_V": -0.969, "largest_force_left_eV_per_angstrom": 0.073, "dopants": {"La": {"effective_coordination_number": 5.47, "oxygen_bond_angstrom": 2.432, "share_of_its_oxygens_on_Si": 0.6, "share_of_its_oxygens_on_Hf": 0.5}, "Lu": {"effective_coordination_number": 5.45, "oxygen_bond_angstrom": 2.205, "share_of_its_oxygens_on_Si": 0.4, "share_of_its_oxygens_on_Hf": 0.73}}, "Si_O_Si_bridges": 40, "oxygens_on_one_Si": 16, "O_O_bonds": 0}, "structure_from_the_learned_potentials": {"cell_angstrom": [10.5, 10.5, 29.0], "elements": "Si Si O O O O Si Si O Si Si Si O O Si O O O O O Si Si Si O Si Si O O Si Si O Si O O O O O Si Si O O O O O O O O O O O Si O Si O O O Si O O O Si O O O O O O O O Si Si O O O O O O O O Hf Hf O Hf Hf O O Hf O O Hf Hf O O O Hf O O O O O O O Hf O O Hf Hf Hf Hf O O Hf Hf O O O Hf Hf O O O O O O Hf O O Hf Hf O O O O Hf O O Hf O O O Hf O Hf O O Lu O La O Lu O Lu O O O Lu La O O O O Lu O Lu", "tags": "01010001011101111101010101100000111011110001101110110101101000011001101012222211222222211221121212121111111222211221222111212212121221111122111111111111111111111111", "positions_angstrom": [[0.085, 1.847, 6.2], [1.084, 8.227, 9.218], [5.733, 1.923, 8.863], [1.394, 4.321, 10.903], [9.48, 2.924, 5.569], [9.494, 8.159, 6.14], [8.336, 3.964, 6.196], [0.84, 0.108, 11.302], [6.788, 7.422, 5.91], [3.037, 4.29, 10.958], [5.823, 1.566, 10.52], [0.302, 2.244, 14.306], [6.843, 3.628, 5.621], [3.824, 8.259, 12.03], [4.555, 7.156, 11.142], [3.52, 5.862, 11.068], [5.913, 6.692, 11.959], [9.714, 0.197, 11.31], [8.656, 5.58, 6.092], [8.26, 6.962, 13.567], [0.212, 9.227, 6.491], [0.411, 3.053, 11.207], [4.4, 2.756, 8.468], [1.262, 1.657, 10.855], [8.275, 7.118, 6.572], [8.757, 7.575, 9.648], [1.343, 9.263, 10.446], [4.267, 8.167, 5.129], [3.259, 9.254, 5.879], [3.869, 7.798, 8.247], [1.657, 8.867, 5.768], [5.261, 3.991, 5.882], [7.299, 2.112, 13.661], [8.22, 6.675, 10.882], [1.666, 10.343, 12.637], [4.216, 2.88, 5.257], [4.408, 1.055, 11.011], [10.391, 9.754, 15.361], [7.47, 6.308, 12.289], [3.621, 3.533, 9.657], [1.594, 2.156, 5.651], [10.28, 0.24, 6.004], [2.362, 7.375, 8.675], [4.767, 7.726, 9.617], [3.524, 9.245, 15.935], [8.092, 7.309, 8.192], [8.602, 1.308, 9.109], [3.325, 3.551, 12.331], [6.282, 2.96, 11.288], [3.715, 9.208, 7.45], [6.653, 3.333, 12.833], [8.463, 9.141, 9.806], [5.203, 6.975, 5.808], [7.633, 4.704, 12.702], [8.313, 3.641, 7.776], [8.458, 0.814, 18.194], [8.444, 0.189, 10.262], [0.012, 2.103, 7.802], [10.383, 7.241, 9.7], [4.516, 6.73, 7.248], [3.172, 1.799, 5.928], [5.078, 5.465, 5.182], [3.427, 1.845, 7.539], [10.353, 2.853, 12.746], [9.748, 3.362, 10.101], [3.462, 0.288, 5.372], [4.916, 3.97, 7.495], [0.71, 9.628, 16.777], [6.979, 0.456, 10.867], [9.313, 2.744, 8.67], [6.83, 4.434, 16.759], [0.502, 9.185, 8.11], [7.994, 4.483, 17.966], [4.333, 4.319, 22.058], [1.856, 2.564, 23.816], [4.666, 6.069, 23.87], [9.915, 2.562, 23.871], [1.857, 6.066, 23.817], [3.011, 2.523, 20.303], [9.32, 6.125, 18.244], [3.223, 9.566, 22.343], [7.105, 9.568, 23.815], [5.81, 7.815, 23.445], [0.559, 4.311, 23.446], [4.333, 0.817, 22.059], [1.805, 7.817, 21.857], [0.558, 7.813, 23.444], [7.926, 7.748, 17.871], [4.66, 0.552, 13.945], [0.561, 0.812, 23.446], [8.474, 9.565, 22.343], [0.702, 2.262, 19.171], [4.181, 2.858, 15.949], [9.585, 0.814, 22.058], [4.331, 2.453, 17.878], [7.056, 7.812, 21.858], [0.638, 8.532, 14.568], [1.856, 9.564, 23.816], [3.053, 9.557, 20.284], [7.107, 6.068, 23.817], [10.355, 0.697, 14.631], [1.904, 2.398, 14.309], [3.99, 6.159, 18.297], [0.058, 4.651, 18.764], [5.391, 3.628, 13.839], [1.678, 8.097, 19.794], [1.738, 4.069, 19.706], [3.222, 6.068, 22.343], [5.808, 0.815, 23.445], [4.665, 9.565, 23.87], [7.103, 2.564, 23.815], [7.772, 7.582, 15.616], [1.933, 0.787, 19.779], [9.916, 6.063, 23.868], [1.805, 4.316, 21.86], [5.487, 4.686, 17.662], [8.472, 2.562, 22.344], [8.473, 6.063, 22.343], [4.663, 2.569, 23.871], [0.098, 7.515, 18.739], [3.208, 0.783, 18.209], [2.85, 6.075, 16.588], [9.583, 4.311, 22.059], [8.273, 2.612, 20.167], [3.223, 2.568, 22.343], [7.055, 0.815, 21.859], [2.609, 6.096, 19.98], [5.808, 4.317, 23.447], [5.763, 1.855, 15.061], [7.053, 4.317, 21.86], [5.453, 6.176, 19.898], [1.806, 0.818, 21.858], [9.584, 7.814, 22.056], [6.685, 7.823, 19.584], [2.982, 7.282, 14.319], [5.793, 9.773, 19.344], [7.132, 0.806, 19.703], [2.804, 8.095, 18.132], [4.334, 7.817, 22.056], [9.915, 9.563, 23.87], [4.459, 9.644, 17.726], [5.302, 7.727, 17.915], [2.094, 7.906, 16.073], [5.411, 0.7, 16.858], [3.134, 4.098, 18.316], [9.479, 9.427, 18.231], [7.135, 5.56, 15.674], [3.073, 4.523, 14.616], [6.985, 2.908, 16.346], [3.2, 1.406, 12.683], [9.58, 6.327, 16.223], [6.664, 4.375, 19.776], [5.801, 2.356, 19.256], [0.552, 9.837, 19.662], [0.864, 5.555, 13.731], [4.482, 8.918, 14.027], [1.474, 7.461, 12.655], [8.891, 9.284, 15.796], [6.184, 8.377, 14.982], [8.163, 6.178, 20.067], [8.186, 9.46, 20.169], [9.367, 2.733, 18.238], [10.07, 3.212, 15.391], [9.494, 5.057, 14.486]]}, "structure_after_r2SCAN": {"cell_angstrom": [10.5, 10.5, 29.0], "elements": "Si Si O O O O Si Si O Si Si Si O O Si O O O O O Si Si Si O Si Si O O Si Si O Si O O O O O Si Si O O O O O O O O O O O Si O Si O O O Si O O O Si O O O O O O O O Si Si O O O O O O O O Hf Hf O Hf Hf O O Hf O O Hf Hf O O O Hf O O O O O O O Hf O O Hf Hf Hf Hf O O Hf Hf O O O Hf Hf O O O O O O Hf O O Hf Hf O O O O Hf O O Hf O O O Hf O Hf O O Lu O La O Lu O Lu O O O Lu La O O O O Lu O Lu", "tags": "01010001011101111101010101100000111011110001101110110101101000011001101012222211222222211221121212121111111222211221222111212212121221111122111111111111111111111111", "positions_angstrom": [[0.085, 1.847, 6.2], [1.1, 8.254, 9.219], [5.733, 1.923, 8.863], [1.401, 4.408, 10.824], [9.48, 2.924, 5.569], [9.494, 8.159, 6.14], [8.336, 3.964, 6.196], [0.874, 0.18, 11.28], [6.788, 7.422, 5.91], [3.041, 4.372, 10.894], [5.839, 1.58, 10.506], [0.318, 2.384, 14.239], [6.843, 3.628, 5.621], [3.857, 8.35, 11.887], [4.592, 7.206, 11.073], [3.528, 5.94, 10.988], [5.922, 6.728, 11.913], [9.746, 0.225, 11.32], [8.656, 5.58, 6.092], [8.337, 7.035, 13.399], [0.212, 9.227, 6.491], [0.416, 3.157, 11.168], [4.4, 2.756, 8.468], [1.25, 1.748, 10.849], [8.275, 7.118, 6.572], [8.776, 7.598, 9.624], [1.365, 9.332, 10.409], [4.267, 8.167, 5.129], [3.259, 9.254, 5.879], [3.869, 7.798, 8.247], [1.657, 8.867, 5.768], [5.261, 3.991, 5.882], [7.351, 2.161, 13.565], [8.2, 6.645, 10.776], [1.753, 10.424, 12.58], [4.216, 2.88, 5.257], [4.409, 1.099, 10.986], [10.437, 9.896, 15.155], [7.483, 6.339, 12.195], [3.612, 3.569, 9.622], [1.594, 2.156, 5.651], [10.28, 0.24, 6.004], [2.362, 7.375, 8.675], [4.835, 7.751, 9.555], [3.61, 9.406, 15.768], [8.092, 7.309, 8.192], [8.615, 1.319, 9.132], [3.345, 3.667, 12.275], [6.311, 2.994, 11.216], [3.715, 9.208, 7.45], [6.697, 3.38, 12.752], [8.488, 9.159, 9.817], [5.203, 6.975, 5.808], [7.676, 4.748, 12.607], [8.313, 3.641, 7.776], [8.517, 1.022, 17.883], [8.46, 0.204, 10.289], [0.012, 2.103, 7.802], [10.404, 7.274, 9.72], [4.516, 6.73, 7.248], [3.172, 1.799, 5.928], [5.078, 5.465, 5.182], [3.427, 1.845, 7.539], [10.349, 3.037, 12.715], [9.739, 3.416, 10.075], [3.462, 0.288, 5.372], [4.916, 3.97, 7.495], [0.776, 9.847, 16.554], [6.988, 0.467, 10.882], [9.313, 2.744, 8.67], [6.844, 4.625, 16.53], [0.502, 9.185, 8.11], [8.028, 4.725, 17.707], [4.369, 4.529, 21.759], [1.892, 2.774, 23.516], [4.701, 6.279, 23.57], [9.951, 2.772, 23.571], [1.892, 6.276, 23.517], [3.035, 2.705, 19.974], [9.362, 6.33, 18.014], [3.258, 9.776, 22.043], [7.141, 9.778, 23.515], [5.846, 8.025, 23.145], [0.595, 4.521, 23.146], [4.369, 1.027, 21.76], [1.841, 8.027, 21.558], [0.594, 8.023, 23.145], [7.97, 7.939, 17.626], [4.696, 0.712, 13.868], [0.597, 1.022, 23.146], [8.509, 9.775, 22.043], [0.736, 2.464, 18.771], [4.25, 2.984, 15.845], [9.621, 1.023, 21.758], [4.276, 2.635, 17.786], [7.091, 8.022, 21.558], [0.669, 8.654, 14.39], [1.892, 9.774, 23.516], [3.088, 9.774, 19.966], [7.143, 6.278, 23.518], [10.353, 0.838, 14.424], [1.91, 2.544, 14.258], [4.052, 6.355, 18.095], [0.083, 4.849, 18.489], [5.452, 3.72, 13.746], [1.703, 8.296, 19.522], [1.736, 4.272, 19.419], [3.258, 6.278, 22.044], [5.844, 1.025, 23.146], [4.7, 9.775, 23.57], [7.139, 2.774, 23.515], [7.814, 7.727, 15.407], [1.88, 0.985, 19.481], [9.952, 6.273, 23.568], [1.841, 4.525, 21.56], [5.511, 4.865, 17.444], [8.508, 2.772, 22.044], [8.508, 6.273, 22.043], [4.698, 2.779, 23.572], [0.198, 7.712, 18.37], [3.167, 0.955, 17.931], [2.901, 6.268, 16.392], [9.619, 4.521, 21.76], [8.308, 2.805, 19.866], [3.258, 2.778, 22.043], [7.091, 1.024, 21.559], [2.646, 6.29, 19.738], [5.843, 4.526, 23.147], [5.829, 1.953, 15.003], [7.089, 4.527, 21.56], [5.51, 6.366, 19.669], [1.841, 1.028, 21.558], [9.62, 8.024, 21.756], [6.726, 8.03, 19.34], [3.044, 7.432, 14.163], [5.831, 9.95, 19.183], [7.195, 1.039, 19.393], [2.874, 8.269, 17.912], [4.37, 8.027, 21.757], [9.951, 9.773, 23.57], [4.47, 9.828, 17.613], [5.358, 7.926, 17.691], [2.157, 8.097, 15.896], [5.512, 0.862, 16.795], [3.132, 4.328, 18.052], [9.492, 9.618, 17.967], [7.073, 5.754, 15.438], [3.156, 4.675, 14.545], [7.11, 3.099, 16.159], [3.215, 1.541, 12.655], [9.571, 6.448, 15.987], [6.732, 4.55, 19.497], [5.806, 2.561, 19.072], [0.552, 10.005, 19.428], [0.928, 5.643, 13.635], [4.531, 9.082, 13.852], [1.538, 7.541, 12.523], [8.946, 9.432, 15.596], [6.272, 8.544, 14.703], [8.238, 6.392, 19.82], [8.244, 9.681, 19.877], [9.414, 2.945, 17.722], [10.08, 3.309, 15.378], [9.534, 5.16, 14.299]]}, "run_times": ["melt and quench of 2 cells with the learned potential PET-MAD, 64 runs (164 atoms): 2,063 to 4,478 s each on 4 vCPUs (AMD EPYC, Intel Xeon).", "r²SCAN relaxation, 128 runs (164 atoms): 134 to 1,118 s each on 16 vCPUs (AMD EPYC, Intel Xeon).", "HSE06 single point, 4 runs (164 atoms): 460 to 933 s each on 16 vCPUs (AMD EPYC, Intel Xeon)."]}